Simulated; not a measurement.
{"material": "amorphous Si₅₆Ca₃₂Al₁₂ oxide", "nominal_atomic_percent": {"Al": 4.58, "Ca": 12.21, "O": 61.83, "Si": 21.37}, "how_its_cells_were_made": "The learned potential PET-MAD-S 1.6 cooled 6 melts of about 98 atoms (starting temperature 4000 to 4200 K) at 88 to 93 K/ps, with its pressure corrected to DFT's, to 45% of their starting temperature, and then to 300 K in a few ps. VASP, in r²SCAN+rVV10 without spin, then relaxed each glass's atoms and volume at 0 K. Springs kept the hot anions from pairing. So fast a quench leaves more disorder than a real glass has, and the composition may really crystallise or unmix.", "cell": "Number 2 of 6. One cell's values scatter about the glass's.", "atoms_in_the_cell": {"Al": 4, "Ca": 12, "O": 60, "Si": 21}, "structure": {"method": "A learned potential's quench, last relaxed in r²SCAN+rVV10 by our DFT code.", "cubic_cell_side_angstrom": 11.092, "positions_angstrom": {"Al": [[5.82, 7.83, 10.83], [3.02, 1.18, 6.58], [7.98, 10.16, 2.86], [9.48, 2.34, 3.73]], "Ca": [[10.12, 6.46, 6.38], [2.6, 6.4, 0.34], [3.6, 0.44, 3.39], [10.97, 5.37, 2.44], [11.09, 10.63, 3.97], [2.33, 2.08, 0.62], [5.98, 3.21, 2.93], [6.55, 6.54, 5.9], [5.69, 0.8, 0.07], [7.66, 4.07, 8.27], [8.58, 9.7, 6.58], [9.04, 9.81, 10.03]], "O": [[2.79, 5.25, 9.22], [4.0, 2.26, 7.54], [7.87, 7.02, 2.94], [3.66, 0.12, 0.92], [8.9, 5.71, 9.56], [7.91, 2.52, 4.6], [5.74, 1.28, 4.05], [7.47, 7.94, 10.21], [9.63, 1.64, 2.16], [1.48, 3.79, 3.65], [1.76, 9.5, 3.24], [9.8, 4.54, 0.75], [3.11, 7.11, 5.24], [2.79, 9.9, 9.73], [6.5, 10.42, 5.57], [10.88, 1.9, 4.67], [8.54, 4.72, 6.29], [6.98, 6.33, 8.08], [2.78, 8.71, 0.87], [1.71, 0.53, 7.46], [1.57, 7.49, 9.53], [0.39, 5.28, 9.95], [9.42, 4.14, 3.78], [9.11, 8.04, 8.21], [4.73, 6.7, 10.01], [5.13, 9.45, 10.83], [6.75, 4.82, 4.4], [1.47, 1.22, 2.85], [5.36, 7.18, 3.92], [6.28, 1.95, 8.95], [3.82, 10.89, 5.73], [3.8, 2.71, 2.5], [2.97, 7.15, 2.67], [2.3, 4.54, 1.4], [0.91, 6.0, 7.35], [5.76, 7.14, 1.33], [4.25, 6.35, 7.38], [10.32, 0.96, 8.35], [7.79, 10.78, 8.54], [0.4, 9.73, 8.67], [10.67, 10.42, 6.25], [4.96, 8.56, 6.46], [4.15, 2.31, 10.31], [2.46, 1.92, 5.13], [9.21, 1.15, 10.64], [8.1, 10.79, 1.2], [0.66, 1.99, 10.38], [10.34, 6.78, 4.13], [9.38, 9.14, 3.24], [3.87, 5.0, 3.67], [7.14, 1.44, 6.6], [5.2, 4.28, 8.77], [9.68, 3.37, 9.36], [8.36, 7.82, 5.38], [2.53, 8.58, 7.42], [7.16, 2.13, 1.14], [5.32, 10.87, 7.83], [0.73, 7.38, 1.59], [8.3, 0.22, 4.18], [6.5, 9.26, 2.82]], "Si": [[9.05, 7.67, 3.9], [2.89, 4.01, 2.78], [8.09, 7.05, 8.98], [6.39, 7.66, 2.7], [7.01, 0.95, 4.97], [3.58, 9.85, 0.07], [0.25, 11.02, 7.58], [8.53, 1.29, 1.05], [3.61, 7.67, 6.66], [1.86, 8.31, 2.21], [3.83, 6.61, 3.88], [5.11, 10.19, 6.35], [1.82, 8.96, 8.85], [10.36, 1.89, 9.7], [1.34, 5.97, 8.84], [4.33, 5.67, 8.85], [1.27, 2.21, 4.09], [9.99, 4.73, 10.31], [4.72, 2.67, 8.89], [6.69, 0.68, 7.97], [8.15, 4.19, 4.82]]}}, "density": {"method": "The volume that VASP's r²SCAN+rVV10 gave after the learned potential's quench.", "known_error": "It was 4% from the measured density (root mean square) in 45 oxide glasses and dense films.", "g_per_cm3": 2.6}, "thermal_conductivity": {"method": "Calculated by the harmonic theory of Allen and Feldman, in r²SCAN+rVV10 without spin, by our plane-wave PAW DFT code. That relaxed the cell's atoms again at its volume, to 0.003 eV/Å, and found its force constants by perturbation theory, at 500 eV and Γ. They were interpolated to 4×4×4 wavevectors, with the long-ranged forces of the Born charges. A mode's diffusivity sums its couplings to the others by the heat flux, and we gave that sum's delta function a Gaussian's standard deviation of 1.4 meV, which is four spacings of the lower half of the modes. The modes have Bose–Einstein statistics, and the structure is frozen at every temperature. Anharmonicity, the long free paths of sound waves, any electrons' heat and a film's interfaces are left out.", "known_error": "It usually reads low, and it failed its check on films. For about 55 bulk oxide glasses at room temperature, it gave a median 0.8 of the measured value, and 0.65 to 1.1 for eight in ten. About a quarter of those were measured as diffusivities, which we multiplied by our own heat capacities. For 19 oxide and nitride films the median was 0.8 too, but that range was 0.5 to 1.6, and it predicted the changes between one laboratory's films no better than assuming none. In–Zn and In–Ga–Zn oxides read 0.45 to 0.75, and no oxide of Hf or Zr could be checked. Other temperatures are nearly unchecked, and the cold values can be much lower still, as Si₃N₄'s was at 100 K.", "at_300_k_w_per_m_k": 0.836, "along_x_y_and_z_at_300_k_w_per_m_k": [0.799, 0.884, 0.825], "by_temperature_w_per_m_k": {"100 K": 0.448, "150 K": 0.608, "200 K": 0.712, "250 K": 0.784, "300 K": 0.836, "400 K": 0.906, "500 K": 0.949, "600 K": 0.977}}, "dielectric_response": {"method": "Perturbation theory in r²SCAN+rVV10 by our DFT code, on a shifted 2×2×2 mesh, with the ions' part from the harmonic modes at Γ. One soft mode can dominate that part in a cell.", "known_error": "These weren't themselves checked against measurements. In 356 oxide cells both constants were a median 2% above those of a method in VASP, whose static constant erred by about 25% against measured oxides. That one was 1.6 to 1.8 times too high for five of nine films with much La or Zr, and only 0.4 to 0.6 of the four highest measured constants, those of Nb₂O₅, SrTa₂O₆, LaLuO₃ and a bismuth borate.", "electronic_dielectric_constant": 2.49, "static_dielectric_constant": 7.23, "mean_born_charges_e": {"Al": 2.67, "Ca": 2.33, "O": -1.72, "Si": 3.08}}, "run_times": ["r²SCAN+rVV10 relaxation, perturbation theory with a field and Allen–Feldman sums in our DFT code (97 atoms): 389 s on 16 vCPUs (AMD EPYC)."]}